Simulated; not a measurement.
{"material": "amorphous B₅₁Si₄₉ oxide", "family": "silicate glasses and oxynitrides", "design": {"base": "Si", "second": "B", "second_percent": 51, "third": null, "third_percent": 0, "fourth": null, "fourth_percent": 0, "nitrogen": 0}, "nominal_atomic_percent": {"B": 18.58, "O": 63.57, "Si": 17.85}, "method": "One cell of this glass, which learned potentials quenched from the melt and DFT then relaxed. One cell's values scatter about the glass's. Springs kept the hot anions from pairing. So fast a quench leaves more disorder than a real glass has, and the composition may really crystallise or unmix. VASP then calculated the cells in r²SCAN+rVV10 at one k-point, without spin. A cell counts as relaxed if no force is over 0.15 eV/Å. A learned potential proposes how the ions follow a strain or a field, and directions in which it slides are pinned. That can leave one cell's modulus a fifth too high. The moduli are Voigt's averages, an upper bound. Neighbours are counted within 1.32 times the cation's usual distance to its three nearest anions, and their means are over the cations. The mean bond length averages each kind of bond's median. The formation energy is from the elements' crystals and molecules, whose runs had their own cutoff and k-meshes, with no correction. The electrons' responses are plain r²SCAN's. The spectrum is of independent electrons on a finer mesh, with the empty bands raised by HSE06's shift. Tauc's line is fitted where α is 30,000 to 200,000 per cm, and no gap is given where it ends well below the cells' lowest transitions. The index is at 633 nm, from ε∞ in a finite field, with that spectrum's dispersion.", "check_against_measurements": {"summary": "Against measurements on dense films and bulk glasses of oxides and oxynitrides, this method's mean error, and its root-mean-square error in a change, were: density 1% low and 5% (45 cases); Young's modulus 18% low and 21% (29 cases); index 1% high and 3% (34 cases); dielectric constant κ 3% low and 37% (76 cases); Tauc gap 13% low and 23% (31 cases, and 1 with no value). Over amorphous materials of all sorts, they were 1% high and 2% for 50 bond lengths, and 1% high and 13% for 53 coordination numbers. No formation energy or thermal conductivity was compared.", "properties": {"density": {"bar": "met", "least_change_taken_as_resolved": "12%"}, "Young's modulus": {"bar": "missed, with an error in a change of 21% (23% among films), against a bar of 11% and 64% for predicting no change", "least_change_taken_as_resolved": "26%"}, "refractive index": {"bar": "missed, with an error in a change of 4.1% among films, against a bar of 3.5% and 19% for predicting no change", "least_change_taken_as_resolved": "7%"}, "dielectric constant κ": {"bar": "missed, with an error in a change of 37% (45% among films), against a bar of 15% and 90% for predicting no change", "least_change_taken_as_resolved": "57%"}, "Tauc gap": {"bar": "missed, with an error in a change of 23%, against a bar of 9% and 39% for predicting no change", "least_change_taken_as_resolved": "26%"}, "mean bond length": {"bar": "missed, with an error in a change of 2.7% among films, against a bar of 2% and 22% for predicting no change", "least_change_taken_as_resolved": "4%"}, "mean coordination number": {"bar": "missed, with an error in a change of 13% (15% among films), against a bar of 10% and 69% for predicting no change", "least_change_taken_as_resolved": "17%"}}}, "atoms_in_the_cell": {"B": 18, "O": 63, "Si": 18}, "density_g_per_cm3": 2.008, "youngs_modulus_gpa": 38.95, "mean_coordination": 3.5, "mean_bond_length_angstrom": 1.513, "formation_energy_ev_per_atom": -2.75, "static_dielectric_constant": 3.486, "refractive_index": 1.453, "tauc_gap_ev": 8.266, "bulk_modulus_gpa": 26.223, "shear_modulus_gpa": 15.55, "electronic_dielectric_constant": 2.091, "hse06_gap_between_levels_at_gamma_ev": 7.534, "failures": [], "structure_from_the_learned_potential": {"cubic_cell_side_angstrom": 11.238, "positions_angstrom": {"B": [[4.014, 1.175, 10.523], [8.501, 3.477, 11.108], [1.672, 8.547, 1.61], [6.984, 2.45, 3.258], [1.835, 0.594, 7.058], [11.137, 3.874, 7.85], [2.907, 3.193, 9.34], [9.058, 4.046, 3.442], [8.351, 0.409, 0.513], [8.662, 5.701, 10.11], [7.465, 8.694, 4.79], [7.791, 5.423, 7.789], [7.91, 9.209, 7.314], [5.18, 7.829, 5.327], [10.394, 8.003, 1.644], [8.263, 8.807, 2.423], [1.245, 2.523, 2.735], [1.575, 2.364, 5.191]], "O": [[0.346, 1.113, 10.561], [8.261, 8.059, 7.989], [9.674, 2.786, 11.138], [3.262, 8.7, 9.575], [0.179, 2.758, 8.548], [4.134, 6.394, 8.651], [2.688, 5.437, 1.055], [4.497, 2.175, 6.579], [3.481, 11.17, 10.471], [5.458, 10.961, 5.584], [10.374, 3.826, 6.711], [10.059, 6.713, 1.935], [1.266, 1.469, 6.179], [2.877, 3.682, 8.068], [3.612, 2.059, 9.567], [2.445, 3.401, 5.453], [8.374, 8.802, 3.784], [7.297, 0.761, 1.309], [8.844, 7.028, 10.365], [7.267, 2.886, 11.014], [8.534, 4.848, 11.132], [0.905, 2.19, 4.014], [3.948, 0.974, 4.278], [1.929, 6.515, 10.123], [9.571, 4.865, 4.405], [2.108, 8.028, 2.81], [7.809, 10.395, 7.996], [6.228, 8.191, 4.523], [0.775, 5.208, 2.881], [2.228, 3.816, 10.337], [8.251, 5.448, 6.508], [3.916, 7.874, 4.818], [9.837, 0.674, 8.609], [5.321, 10.373, 2.826], [9.426, 8.941, 1.721], [9.608, 9.506, 9.727], [5.038, 9.4, 0.309], [2.389, 3.262, 2.507], [4.972, 1.545, 0.198], [3.315, 5.758, 3.482], [9.651, 4.149, 2.212], [6.471, 5.482, 8.093], [0.431, 5.054, 8.297], [6.637, 1.294, 3.897], [2.492, 9.281, 0.812], [5.423, 7.356, 6.576], [0.416, 2.135, 1.711], [0.2, 5.049, 0.337], [10.767, 7.512, 8.619], [1.206, 0.321, 8.226], [0.392, 8.378, 1.204], [6.224, 2.881, 2.185], [8.699, 5.241, 8.804], [4.469, 4.869, 6.447], [7.805, 9.207, 5.983], [9.631, 0.48, 1.005], [1.859, 7.223, 7.645], [3.03, 11.232, 6.762], [7.1, 8.778, 1.73], [4.678, 7.793, 2.3], [10.816, 6.37, 6.238], [8.011, 0.141, 10.459], [8.051, 3.168, 3.723]], "Si": [[3.563, 9.614, 10.894], [3.589, 3.526, 6.627], [2.338, 4.887, 2.537], [9.369, 8.015, 9.192], [10.66, 1.65, 0.539], [1.729, 5.19, 11.009], [0.073, 1.215, 8.968], [3.505, 7.377, 3.329], [2.81, 7.256, 8.989], [9.759, 5.144, 5.965], [5.411, 0.235, 3.987], [10.781, 5.281, 1.823], [6.37, 2.018, 0.813], [8.818, 10.816, 9.191], [5.525, 9.087, 1.824], [5.101, 6.015, 7.418], [0.373, 6.553, 7.656], [4.192, 0.723, 5.911]]}}, "structure_relaxed_by_dft": {"cubic_cell_side_angstrom": 11.221, "positions_angstrom": {"B": [[3.984, 1.178, 10.474], [8.51, 3.469, 11.079], [1.674, 8.528, 1.58], [6.912, 2.467, 3.23], [1.787, 0.534, 7.045], [11.151, 3.838, 7.866], [2.868, 3.21, 9.322], [9.048, 3.997, 3.422], [8.321, 0.418, 0.584], [8.704, 5.705, 10.098], [7.456, 8.762, 4.797], [7.821, 5.403, 7.774], [7.888, 9.203, 7.34], [5.187, 7.831, 5.31], [10.379, 7.982, 1.637], [8.263, 8.864, 2.429], [1.262, 2.526, 2.736], [1.557, 2.377, 5.193]], "O": [[0.319, 1.047, 10.558], [8.283, 8.048, 7.986], [9.693, 2.788, 11.098], [3.297, 8.683, 9.518], [0.232, 2.725, 8.567], [4.164, 6.364, 8.628], [2.686, 5.445, 1.062], [4.402, 2.126, 6.582], [3.467, 11.147, 10.443], [5.408, 10.931, 5.56], [10.387, 3.771, 6.726], [10.027, 6.701, 1.962], [1.297, 1.466, 6.178], [2.864, 3.728, 8.059], [3.525, 2.044, 9.53], [2.403, 3.439, 5.457], [8.362, 8.923, 3.791], [7.243, 0.782, 1.346], [8.921, 7.029, 10.358], [7.282, 2.863, 10.992], [8.528, 4.841, 11.103], [0.895, 2.195, 4.01], [3.844, 0.938, 4.282], [1.955, 6.521, 10.1], [9.596, 4.773, 4.401], [2.115, 8.044, 2.797], [7.743, 10.365, 8.06], [6.229, 8.233, 4.515], [0.781, 5.188, 2.879], [2.21, 3.827, 10.334], [8.276, 5.406, 6.49], [3.917, 7.895, 4.809], [9.753, 0.722, 8.625], [5.252, 10.374, 2.797], [9.429, 8.94, 1.722], [9.648, 9.516, 9.689], [5.038, 9.379, 0.284], [2.418, 3.261, 2.526], [4.955, 1.575, 0.141], [3.324, 5.765, 3.484], [9.643, 4.124, 2.192], [6.5, 5.464, 8.079], [0.436, 5.034, 8.311], [6.521, 1.331, 3.881], [2.488, 9.252, 0.767], [5.444, 7.311, 6.538], [0.457, 2.149, 1.69], [0.196, 5.088, 0.334], [10.801, 7.518, 8.564], [1.113, 0.251, 8.187], [0.398, 8.321, 1.178], [6.158, 2.915, 2.154], [8.736, 5.257, 8.787], [4.508, 4.822, 6.431], [7.776, 9.229, 6.011], [9.592, 0.537, 1.089], [1.901, 7.172, 7.602], [2.977, 11.126, 6.762], [7.098, 8.822, 1.736], [4.686, 7.782, 2.291], [10.842, 6.302, 6.209], [8.002, 0.092, 10.521], [8.015, 3.144, 3.674]], "Si": [[3.565, 9.593, 10.845], [3.563, 3.522, 6.62], [2.351, 4.883, 2.544], [9.414, 8.015, 9.167], [10.652, 1.651, 0.553], [1.728, 5.209, 10.995], [0.041, 1.185, 8.968], [3.504, 7.385, 3.323], [2.841, 7.232, 8.952], [9.779, 5.077, 5.952], [5.326, 0.244, 3.968], [10.763, 5.274, 1.827], [6.336, 2.036, 0.796], [8.783, 10.805, 9.219], [5.515, 9.089, 1.809], [5.13, 5.979, 7.396], [0.407, 6.518, 7.628], [4.118, 0.669, 5.912]]}}, "run_times": ["melt and quench on the learned potential PET-MAD-S 1.6, 4 runs (96 to 99 atoms): 2,762 to 7,239 s each on 4 vCPUs (AMD EPYC, Intel Xeon).", "r²SCAN+rVV10 relaxation in VASP, 6 runs (96 to 99 atoms): 286 to 667 s each on 16 vCPUs (AMD EPYC, Intel Xeon).", "r²SCAN response to a field in VASP, 4 runs (96 to 99 atoms): 556 to 1,028 s each on 16 vCPUs (AMD EPYC, Intel Xeon).", "r²SCAN response to a field in VASP (again, by damped steps, as the Born charges had missed their sum rule), 3 runs (96 to 99 atoms): 1,152 to 1,922 s each on 16 vCPUs (AMD EPYC, Intel Xeon).", "r²SCAN+rVV10 force constants in VASP, 4 runs (96 to 99 atoms): 393 to 665 s each on 16 vCPUs (AMD EPYC, Intel Xeon).", "r²SCAN+rVV10 elastic constants in VASP, 6 runs (96 to 99 atoms): 598 to 1,175 s each on 16 vCPUs (AMD EPYC, Intel Xeon).", "HSE06 levels in VASP, 4 runs (96 to 99 atoms): 86 to 144 s each on 16 vCPUs (AMD EPYC, Intel Xeon).", "r²SCAN optical spectrum in VASP, 4 runs (96 to 99 atoms): 297 to 618 s each on 16 vCPUs (AMD EPYC, Intel Xeon).", "melt and quench on the learned potential PET-MAD-S 1.6 (with VASP's single points, to correct its pressure), 2 runs (96 atoms): 6,354 to 6,409 s each on 4 vCPUs (AMD EPYC)."]}